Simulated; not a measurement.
{"formula": "PuCdPN", "space_group": "R-3m", "property": "orbital make-up of the electronic states", "method": {"name": "r²SCAN, with Löwdin's projections of the states", "program": "our DFT code", "known_error": "In our tests on 61 crystals, our DFT code and VASP agreed within 0.05 eV on a centre and 1 point on a share nine times in ten, but another choice of orbitals often changes a share by 10 to 60% of itself, and typically moves a centre by 0.1 eV, or by 0.3 for an early metal's d and 0.7 for a metal's p."}, "notes": ["Our DFT code projects the states on free atoms' orbitals, made orthogonal by Löwdin's method, and our own script averages over energy, so counts and shares are approximate.", "A shell's centre is the mean energy of the middle 80% of its filled states, over all its element's atoms, and its marks are the means around their 10% and 90% points. Its count includes its share of the bonds, so a formally empty shell has one too.", "What a shell has below the lowest energy that is counted, as in the 2s bands of N, O and F, is left out, so its count can be short.", "In our tests against measurement (in arXiv:1505.05245 and arXiv:2007.11150), r²SCAN put the d states of Zn and Cd 1.6 to 3.2 eV too high.", "Energies are from the Fermi level, and states are counted down to −12 eV, or −17 for Cd 4d. A shell may have gaps between its marks, so its centre is a mean and needn't be a level. Weight in a distant band can pull a mark far out, and the centre too.", "In reality the 5f states of Pu are much changed by spin–orbit coupling and by correlation, which are left out, so their figures are only a rough guide.", "Densities of states are of both spins, and are converged to about 5%, except beside narrow peaks and in dips. Those at the Fermi level are averaged over about 0.1 eV, so beside a steep edge they take in its tail.", "The rest of the states lies in shells that aren't named, such as most elements' outer s, or in no orbital, as between the atoms. Most metals' empty p shells aren't projected on, so their neighbours' counts and shares take in part of that weight.", "The d shell of Pu is wide enough to take in part of the neighbours' states, so its weight in the filled states and at the Fermi level can be too high.", "The remaining notes are on the crystal's structure and ground state.", "A partly filled 5f shell has several states in r²SCAN, and a calculation can end in one that is up to 0.1 eV per atom above the lowest, with another gap and another ranking of the magnetic orders. In our tests, r²SCAN's volumes for metals with moments on plutonium ran from 6% too small to 10% too large.", "The ground state's moments on plutonium are the spins alone, without the orbital moments that spin–orbit coupling brings. The real moments on plutonium, and their order, may be quite different, and in many such metals they vanish.", "DFT can miss strong correlation in the 5f bands of plutonium, so the real states at the Fermi level may be quite different.", "r²SCAN can give a metal moments that are too large, or that the real one lacks, and can choose the wrong order."], "caution": "The crystal's structure or ground state is in some doubt; see the notes after the results.", "structure": {"cell": {"a": 4.073, "c": 31.084}, "sites": [["Pu", "6c", 0, 0, 0.1237], ["Cd", "6c", 0, 0, 0.3013], ["P", "6c", 0, 0, 0.3944], ["N", "6c", 0, 0, 0.1927]], "relaxed_in": "r²SCAN", "starting_structure": "a calculated one from the Alexandria database"}, "values": {"filled_shells": {"Pu 6d": {"electrons_per_atom": 1.9, "centre_eV": -3.54, "lower_mark_eV": -8.4, "upper_mark_eV": -1.5}, "Pu 5f": {"electrons_per_atom": 5.0, "centre_eV": -1.76, "lower_mark_eV": -3.0, "upper_mark_eV": -0.8}, "Cd 4d": {"electrons_per_atom": 9.9, "centre_eV": -9.19, "lower_mark_eV": -9.9, "upper_mark_eV": -8.5}, "P 3p": {"electrons_per_atom": 4.3, "centre_eV": -2.81, "lower_mark_eV": -6.0, "upper_mark_eV": -1.0}, "N 2p": {"electrons_per_atom": 3.8, "centre_eV": -2.75, "lower_mark_eV": -3.9, "upper_mark_eV": -1.0}}, "states_at_the_fermi_level_per_eV_per_atom": 0.18, "mean_states_per_eV_per_atom_in_ranges_from_the_fermi_level": {"−1.5 to 0 eV": 0.73, "−0.3 to 0 eV": 0.12, "0 to 0.3 eV": 0.34, "0 to 1.5 eV": 0.61}, "shares_at_the_fermi_level_percent": {"Pu 5f": 69, "P 3p": 11, "Pu 6d": 8, "N 2p": 2, "Cd 4d": 1, "the rest": 9}, "states_at_the_fermi_level_per_eV_per_atom_of_its_element": {"Pu 6d": 0.058, "Pu 5f": 0.48, "Cd 4d": 0.005, "P 3p": 0.077, "N 2p": 0.014}}, "ground_state": {"method": "r²SCAN", "program": "our DFT code", "energy_above_hull_meV_per_atom": 121, "magnetic_order": "antiferromagnetic"}, "notes_on_the_results": {"notes": ["Within 1.5 eV of the Fermi level the density of states, per eV and atom and averaged over about 0.1 eV, is highest (2.23) at +0.55 eV. It stays above half of that from +0.43 to +0.68 eV. Within 1.5 eV of the Fermi level it is lowest (0.11) at −0.15 eV.", "The remaining notes are on the crystal's structure and ground state.", "Against the structure on which the magnetic orders were first compared, the lowest one's relaxation strains the crystal by up to 2.1% and shifts atoms by up to 0.05 Å.", "The ground state's bands, in r²SCAN, touch or overlap only slightly, and that functional can close a real gap."]}, "run_times": {"this_property": ["Our DFT code, r²SCAN single point with density of states (16 atoms, 10×10×10 k-mesh, 19×19×19 k-mesh for the density of states, spin-polarised): 6.3 min on 16 vCPUs (Intel Xeon)."]}}